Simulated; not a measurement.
{"formula": "K3Ca2RuO6", "space_group": "C2/m", "property": "Mössbauer parameters", "of": {"nucleus": "99Ru"}, "method": {"name": "r²SCAN", "program": "dft", "known_error": "In our tests its isomer shifts missed 11 measured ones by 0.06 mm/s on average, of a range of 1.9."}, "notes": ["The parameters are for atoms at rest. Velocities are for the γ ray of 89.4 keV. The coupling is eQVzz, for the excited level's tabulated quadrupole moment Q of +231 mb (Stone, IAEA, INDC(NDS)-0833, 2021).", "The hyperfine field rests on the calculated magnetic order, leaves out its orbital and dipolar parts, which can be as large, and isn't given as a value. In our tests on two oxides, with parallel spins, it was 0.9 and 2.9 times the measured one.", "The isomer shift is against Ru metal, from the density at the nucleus by a straight line that is fitted to the measured shifts of 11 sites. Four of those are complex ions, which we calculated in salts of our own choice. We haven't compared this nucleus's calculated couplings with measured ones.", "The gradients are those of the magnetic state, whose order, uneven filling of the orbitals or slight distortion can give a site a gradient or an asymmetry that the structure's symmetry forbids.", "The gradient at Ru depends on how its open d shell is filled, which spin–orbit coupling, left out here, can change. In our tests on four salts of Fe with nearly degenerate d orbitals, the splittings were mostly 1.6 to 3 times too large.", "The remaining notes are on the crystal's structure and ground state.", "r²SCAN can choose the wrong magnetic order, or give one to a crystal that really has none."], "caution": "The crystal's structure or ground state is in some doubt; see the notes after the results.", "values": {"sites": {"Ru": {"isomer_shift_mm_per_s": -0.04, "quadrupole_coupling_mm_per_s": 0.05, "Vzz_1e21_V_per_m2": 0.62, "asymmetry": 0.05, "Vzz_axis": "at 56° to its shortest bond (to O)", "contact_hyperfine_field_T": null}}}, "structure": {"cell": {"a": 5.783, "b": 10.006, "c": 6.364, "beta": 107.72}, "sites": [["K", "2a", 0, 0, 0], ["K", "4g", 0, 0.3317, 0], ["Ca", "4h", 0, 0.1666, 0.5], ["Ru", "2d", 0, 0.5, 0.5], ["O", "4i", 0.274, 0, 0.6848], ["O", "8j", 0.2059, 0.3558, 0.6843]], "relaxed_in": "r²SCAN", "starting_structure": "a calculated one from the Alexandria database"}, "ground_state": {"method": "r²SCAN", "program": "dft", "energy_above_hull_meV_per_atom": 0, "magnetic_order": "antiferromagnetic"}, "notes_on_the_results": {"notes": ["At Ru the calculation gives a contact hyperfine field of size 49.8 T.", "By Löwdin's projections, Ru's d orbitals hold 5.97 electrons, and dxy + dx²−y² − (dxz + dyz)/2 − dz² is −0.04, with z along the axis of Vzz. These counts move charge from anions to cations, so they compare only between sites with like neighbours, and to about 0.03 electron. A positive imbalance makes Vzz more positive, but uneven p orbitals, which aren't counted, often outweigh it.", "The remaining notes are on the crystal's structure and ground state.", "Without a U, the gap in r²SCAN of a compound with moments on an open d shell can be several times too narrow.", "The ground state leaves out spin–orbit coupling, which is strong on Ru, and can change or remove the moments, and with them the order and any gap."]}, "run_times": {"this_property": ["r²SCAN single point with electric field gradients (24 atoms, 120 k-points, spin-polarised): 32 s on 16 vCPUs (Intel Xeon).", "r²SCAN single point (24 atoms, 120 k-points, spin-polarised): 76 s on 16 vCPUs (Intel Xeon).", "Together these used 29 vCPU-minutes."]}}